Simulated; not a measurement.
{"formula": "Ca3CuZn2", "space_group": "Pnma", "property": "plasma frequency and Fermi velocity", "method": {"name": "r²SCAN", "program": "The DFT code and BoltzTraP2 26.3.1", "known_error": "In our tests on 28 metals, its plasma frequencies missed the measured ones by 13% in the median and were mostly too high, most of all in the magnets Fe and FeSn, at 1.7 and 2.6 times the measured."}, "notes": ["BoltzTraP2 interpolated the bands from 1080 irreducible k-points. The sums over the Fermi surface are at 300 K, without spin–orbit coupling. The plasma frequency is Drude's, unscreened. All electrons are taken to have one mean free path λ, which isn't calculated. Correlations that make electrons heavier are left out."], "values": {"plasma_frequency_eV": 3.03, "rms_fermi_velocity_1e5_m_per_s": 3.72, "resistivity_times_mean_free_path_1e-16_ohm_m2": 22.1, "lowest_plasma_frequency_eV": 2.34, "highest_plasma_frequency_eV": 4.0, "resistivity_times_mean_free_path_along_best_axis_1e-16_ohm_m2": 13.5, "resistivity_times_mean_free_path_along_worst_axis_1e-16_ohm_m2": 33.3}, "structure": {"cell": {"a": 11.982, "b": 4.29, "c": 12.016}, "sites": [["Ca", "4c", 0.0544, 0.25, 0.1247], ["Ca", "4c", 0.2122, 0.25, 0.8002], ["Ca", "4c", 0.3847, 0.25, 0.0592], ["Cu", "4c", 0.125, 0.25, 0.371], ["Zn", "4c", 0.295, 0.25, 0.4944], ["Zn", "4c", 0.4688, 0.25, 0.8143]], "relaxed_in": "r²SCAN", "starting_structure": "a calculated one from the Alexandria database"}, "ground_state": {"method": "r²SCAN", "program": "dft", "energy_above_hull_meV_per_atom": 7, "magnetic_order": "none"}, "notes_on_the_results": {"notes": ["The plasma frequency is 4.00 eV along b, 2.45 along a and 2.34 along c, with a root mean square of 3.03. On their own k-mesh, these sums have 0.65 states per eV and atom at the Fermi level.", "The resistivity times λ is 13.5 × 10⁻¹⁶ Ω m² along b, 31.7 along a and 33.3 along c, with a harmonic mean of 22.1."]}, "run_times": {"this_property": ["r²SCAN single point with band energies, 10 runs (24 atoms, 84 k-points): from 34 s (bands at 175 k-points) to 1.9 min (bands at 540 k-points) on 16 vCPUs, summing to 10 min.", "BoltzTraP2, band interpolation and Boltzmann transport, 5 runs (24 atoms, 16 bands): from 3 s (32 irreducible k-points) to 16 s (1,080 irreducible k-points) on 4 vCPUs, summing to 29 s.", "Together these used 2.7 vCPU-hours."]}}